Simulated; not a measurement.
{"formula": "Zn6GaAl", "space_group": "P4/mmm", "property": "relaxed structure and formation energy", "method": {"name": "r²SCAN", "program": "dft", "known_error": "On alloys and other crystals with few anions or none in our tests, it missed measured formation enthalpies by 0.05 eV per atom and volumes by 1.5% on average. Its competing phases and elements may have used any of our builds. Put on one zero, their energies agreed within 0.13 meV per atom in nine of ten, but about one magnetic run in fifty ended in another state."}, "notes": ["A learned potential took the relaxation's first steps, and DFT finished it. No distortion of lower symmetry was looked for, except any that an order of spins or orbitals brings, so the crystal may be unstable against one.", "The hull is built from a list of measured and predicted phases of these elements, in the same method. Most of those were relaxed by a learned potential and then loosely by DFT, which in a few left the potential's cell as it was.", "The states at the Fermi level are averaged over about 0.1 eV.", "A label such as Zn1 counts that element's sites, in the structure's order.", "The formation energy is relative to hcp Zn, α-Ga and fcc Al.", "Our list of phases has no other structure of this formula, so none was compared."], "caution": "Some of these results are doubtful; see the notes after them.", "values": {"formation_energy_eV_per_atom": 0.049, "energy_above_hull_meV_per_atom": 49, "cohesive_energy_eV_per_atom": 1.86, "band_gap_eV": 0.0, "states_at_fermi_level_per_eV_per_atom": 0.27, "unenhanced_sommerfeld_coefficient_mJ_per_K2_per_mol_of_atoms": 0.63, "density_g_per_cm3": 6.78, "volume_Å3_per_atom": 14.97, "magnetic_order": "none", "dimensions_of_bonding": 3, "is_polar": false, "nearest_neighbours_Å": {"Zn–Al": 2.76, "Zn–Ga": 2.76, "Zn–Zn": 2.76}, "neighbours": {"Zn1": "4 Ga at 2.76 Å and 8 Zn at 2.78 Å [cuboctahedron]", "Zn2": "8 Zn at 2.76 Å and 4 Al at 2.76 Å [cuboctahedron]", "Zn3": "8 Zn (6 at 2.76 and 2 at 2.78 Å), 2 Al at 2.76 Å and 2 Ga at 2.78 Å [cuboctahedron]", "Ga": "12 Zn (4 at 2.76 and 8 at 2.78 Å) [cuboctahedron]", "Al": "12 Zn at 2.76 Å [cuboctahedron]"}, "shortest_distances_of_other_pairs_Å": {"Ga–Ga": 3.9, "Al–Al": 3.9, "Ga–Al": 3.93}, "lowest_mixture_of_other_formulas": [{"formula": "Zn", "share_of_atoms": 0.75}, {"formula": "Al", "share_of_atoms": 0.125}, {"formula": "Ga", "share_of_atoms": 0.125}], "energy_above_that_mixture_meV_per_atom": 49}, "structure": {"cell": {"a": 3.902, "c": 7.869}, "sites": [["Zn", "1a", 0, 0, 0], ["Zn", "1b", 0, 0, 0.5], ["Zn", "4i", 0, 0.5, 0.2525], ["Ga", "1c", 0.5, 0.5, 0], ["Al", "1d", 0.5, 0.5, 0.5]], "relaxed_in": "r²SCAN", "before_relaxation": {"source": "a calculated one from the Alexandria database", "space_group": "P4/mmm", "cell": {"a": 3.974, "c": 7.962}, "sites": [["Zn", "1a", 0, 0, 0], ["Zn", "1b", 0, 0, 0.5], ["Zn", "4i", 0, 0.5, 0.2538], ["Ga", "1c", 0.5, 0.5, 0], ["Al", "1d", 0.5, 0.5, 0.5]]}}, "notes_on_the_results": {"notes": ["In a separate calculation of its elastic constants at 0 K, a strain lowered the structure's energy, so it came out mechanically unstable. These values are for it undistorted.", "No lower state came from starting with parallel spins."]}, "run_times": {"relaxation_and_ground_state": ["The learned potential PET-MAD, first guess at the structure, which DFT may not use (8 atoms): 12 s on 4 vCPUs (AMD EPYC).", "r²SCAN single point, 5 runs (8 atoms): from 6 s (294 k-points, light settings) to 11 s (810 k-points) on 4 vCPUs, summing to 44 s.", "r²SCAN relaxation (8 atoms, 294 k-points, 5 steps): 12 s on 4 vCPUs (Intel Xeon).", "r²SCAN relaxation (8 atoms, 810 k-points, 5 steps): 10 s on 16 vCPUs (AMD EPYC).", "r²SCAN single point with band energies (8 atoms, 384 k-points, bands at 186 k-points): 9 s on 4 vCPUs (Intel Xeon).", "Together these used 7.8 vCPU-minutes."]}}